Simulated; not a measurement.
{"formula": "CaAl2O4", "space_group": "P2_1/c", "property": "point defect", "of": {"defect": "O vacancy", "site": ["O", "4e", 0.4886, 0.6578, 0.5612]}, "method": {"name": "r²SCAN supercell at one k-point, searched from several starting structures in PBEsol, corrected for its size, and set against HSE06's band edges", "program": "VASP 6.6.1, with our DFT code for the band edges and the permittivity, and pydefect 0.10.1 for the correction", "known_error": "Seven anion vacancies' levels were 0.6 eV from measured ones on average; formation energies were 0.5 eV off for Schottky and Frenkel pairs, nearly all in halides, and a like calculation of neutral oxygen vacancies was 0.8 eV off."}, "notes": ["The remaining notes are on the crystal's structure and ground state.", "The measured crystal that matches it was made under high pressure, and may be only metastable at normal pressure.", "A real form can lie above another if it is made at high pressure or temperature. DFT can also misrank two forms, as r²SCAN puts rutile above anatase, and hcp Co above bcc.", "The gap in r²SCAN is typically 20 to 30% too narrow, by our tests."], "caution": "Some of these results are doubtful; see the notes after them.", "structure": {"cell": {"a": 7.937, "b": 8.604, "c": 10.274, "beta": 94.99}, "sites": [["Ca", "4e", 0.0008, 0.2141, 0.128], ["Ca", "4e", 0.4653, 0.2413, 0.1461], ["Al", "4e", 0.1787, 0.5559, 0.1388], ["Al", "4e", 0.2255, 0.0591, 0.3682], ["Al", "4e", 0.2934, 0.6081, 0.6162], ["Al", "4e", 0.304, 0.0976, 0.8901], ["O", "4e", 0.0212, 0.5156, 0.8301], ["O", "4e", 0.151, 0.7424, 0.0726], ["O", "4e", 0.2147, 0.0654, 0.0393], ["O", "4e", 0.23, 0.2442, 0.2921], ["O", "4e", 0.2712, 0.0777, 0.5376], ["O", "4e", 0.2844, 0.5752, 0.2974], ["O", "4e", 0.3495, 0.5665, 0.7824], ["O", "4e", 0.4886, 0.6578, 0.5612]], "relaxed_in": "r²SCAN", "starting_structure": "a measured one from the Crystallography Open Database"}, "values": {"host_band_gap_eV": 6.26, "stable_charges": [2, 0], "further_charges_may_be_stable": true, "transition_levels": [{"charges": "+2/0", "above_valence_band_eV": 3.82, "below_conduction_band_eV": 2.44}], "formation_energy_with_fermi_level_at_valence_band_top_eV": {"+2": -6.69, "+1": -2.43, "0": 0.95}, "formation_energy_with_fermi_level_in_mid_gap_eV": -0.43, "growth_for_these_energies": {"favours_the_defect": "most", "chemical_potentials_from_elements_at_0_K_eV": {"O": -5.54}, "in_equilibrium_with": ["elemental Al", "solid Ca₅Al₆O₁₄ from the Materials Project"]}, "opposite_growth": {"chemical_potentials_from_elements_at_0_K_eV": {"O": -1.1}, "in_equilibrium_with": ["O₂ gas at 1000 K and 1 bar"], "adds_to_formation_energy_eV": 4.44}, "capture_of_a_carrier": {"charge_before": 0, "captures": "hole", "zero_phonon_line_eV": 3.39, "relaxation_energy_eV": 1.51, "mean_phonon_energy_meV": 66, "huang_rhys_factor": 22.8, "classical_barrier_to_nonradiative_capture_eV": 0.59, "emission_peak_if_radiative_eV": 1.88, "emission_width_at_300_K_eV": 0.8}}, "ground_state": {"method": "r²SCAN", "program": "our DFT code", "energy_above_hull_meV_per_atom": 10, "magnetic_order": "none"}, "notes_on_the_results": {"notes": ["Charges from +2 to 0 were calculated, in a supercell of 112 atoms whose images lie 11.7 Å apart. There, at one mean-value k-point, away from Γ, VASP relaxed ten defect structures with PBEsol, and then, with r²SCAN, the best at each charge that the defect held. A relaxation stops, often at its first step in the second functional, once it is predicted to gain under 4 meV more in the first or 8 meV in the second, and that gain is counted. One that runs out of steps may have up to 50 meV left. The size correction (after Kumagai and Oba) uses a static permittivity of 7.9 to 11.0 by axis. Of three sites it is on the one that is lowest at a charge of +2, by 1.28 and 1.38 eV in PBEsol. Its other charges were started only there, and on another site its levels may differ. Of the eight sites that O has, only three were calculated.", "Aligned by the mean electrostatic potential, HSE06's valence-band top lies 0.82 eV below r²SCAN's, and its conduction-band bottom 0.19 eV above r²SCAN's, whose gap is 5.26 eV with the supercell's settings. Unless it is said below, a deep level stays put while those edges move, so its depth changes by that edge's shift.", "The level (+2/0) takes more than one electron at once (negative U), and there the charge +1 lies 0.44 eV higher.", "At a charge of +2, one Al atom nearby moves 1.1 Å away from the site, and then has 4 O at 1.73 to 2.04 Å, while one other Al atom moves 1.0 Å away from the site. At a charge of 0, its 2 nearest Al (at first 1.75 Å away) move about 0.2 Å inwards.", "At a charge of 0 the defect can capture a hole from the valence-band top, which frees 3.39 eV. The atoms then move, by 2.8 amu^½ Å in mass-weighted distance, and give 1.51 eV to phonons, so the emission peaks at 1.88 eV. Of that relaxation, 0.43 eV is the correction for the cell's size, mostly for the ions' polarisation beyond it. The motion and its forces are only those within the cell. By the forces that set off that motion, the phonons' mean energy is 66 meV, and so the Huang–Rhys factor is 23. That makes the band 0.74 eV wide at half its height in the cold, and 0.80 eV at 300 K. The two states' parabolas cross 0.59 eV up, which is the classical barrier to capture without light. Any error in HSE06's gap passes into these energies. This capture is at the level (+1/0), 3.39 eV above the valence-band top and 2.87 eV below the conduction-band bottom. That isn't among the levels above, since the state at a charge of +1 misses being stable by 0.44 eV where it comes nearest. In that state, with one unpaired electron and 78% of the atoms' spin on two Al and five O, its 2 nearest Al (at first 1.75 Å away) move by under 0.05 Å on average. Stiff modes rule the phonons' mean energy, so the Huang–Rhys factor is a lower bound. The hole is taken from its band's edge, though by this method it first traps itself in this crystal, by 1.37 eV, which would lower the zero-phonon line by as much. In our tests in GaN, this method's emission peaks were 0.15 to 0.9 eV too low.", "No run was made at a negative charge, since the search stops where PBEsol shows no level of the defect's own for more electrons, so such a state isn't ruled out.", "O₂ is taken as no richer than at 1000 K and 1 bar, and all else is at 0 K. With the Fermi level less than 3.35 eV above the valence-band top its energy is below zero, so it would form until it had pushed the Fermi level back.", "Only the nearest neighbours are listed, so longer bonds may be left out. HSE06 often makes so wide a gap too narrow, by a few tenths of an eV or, in the widest, by over 2 eV, so levels may lie further from one edge or both than is given, and one just inside the true gap may be missed. The edges' error also passes into the formation energies of charged states, and of those with a shallow or localised carrier.", "The remaining notes are on the crystal's structure and ground state.", "The crystal lies 10 meV per atom above another structure of this formula, one from the Materials Project in space group P2_1/m."]}, "run_times": {"this_property": ["Our DFT code, r²SCAN single point (56 atoms, 18 k-points): 10 s on 16 vCPUs (AMD EPYC).", "Our DFT code, HSE06 single point with band energies (56 atoms, 8 k-points, bands at 2 k-points): 3.9 min on 16 vCPUs (AMD EPYC).", "Our DFT code, r²SCAN single point with band energies (56 atoms, 36 k-points, bands at 4 k-points): 15 s on 16 vCPUs (AMD EPYC).", "Our DFT code, r²SCAN DFPT Γ-point phonons, permittivity and Born charges with their ground state (56 atoms, 18 k-points, further k-points of its own for the field's response): 2.3 min on 16 vCPUs (AMD EPYC).", "pydefect, finite-size charge corrections, 10 runs: 2 to 3 s each on 4 vCPUs, summing to 24 s.", "Its runs, timed or not, include those on the perfect crystal, and any on an element, but not those behind its hull of competing phases."]}}